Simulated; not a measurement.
{"formula": "CoNb3Se8", "space_group": "Pmm2", "property": "electric field gradients and quadrupole couplings", "method": {"name": "r²SCAN+rVV10", "program": "dft", "known_error": "In our tests on 74 crystals, none a known magnet or with a U, 83 quadrupole couplings lay typically 10% from the measured ones, but small ones can be far off, and in four salts with nearly degenerate d orbitals Fe's Mössbauer splittings were mostly 1.6 to 3 times too large."}, "notes": ["The gradients are for atoms at rest. Vzz is the tensor's principal value of largest size. A coupling is the size of eQVzz/h, for the isotope's tabulated quadrupole moment Q (Stone, IAEA, INDC(NDS)-0833, 2021). A site's number counts its element's sites in the structure's order.", "The gradients are those of the magnetic state, whose order, uneven filling of the orbitals or slight distortion can give a site a gradient or an asymmetry that the structure's symmetry forbids. Where it makes a site's atoms differ, the largest is given. An NQR line leaves out the hyperfine field of that order, which would split it.", "The remaining notes are on the crystal's structure and ground state.", "Without a U, r²SCAN+rVV10 can turn an insulating sulfide or selenide with moments into a metal, as r²SCAN did GaV₄S₈ in our tests, though most such metals had no gap in HSE06 either.", "r²SCAN+rVV10 can give a metal moments that are too large, or that the real one lacks, and can choose the wrong order."], "caution": "The crystal's structure or ground state is in some doubt; see the notes after the results.", "values": {"sites": {"Co1": {"Vzz_1e21_V_per_m2": 1.44, "asymmetry": 0.23, "isotope": "59Co", "quadrupole_coupling_size_MHz": 14.6, "highest_NQR_line_MHz": 3.12}, "Co2": {"Vzz_1e21_V_per_m2": -4.06, "asymmetry": 0.0, "isotope": "59Co", "quadrupole_coupling_size_MHz": 41.2, "highest_NQR_line_MHz": 8.83}, "Nb1": {"Vzz_1e21_V_per_m2": -7.48, "asymmetry": 0.0, "Vzz_axis": "along b", "isotope": "93Nb", "quadrupole_coupling_size_MHz": 57.9, "highest_NQR_line_MHz": 9.64}, "Nb2": {"Vzz_1e21_V_per_m2": -7.47, "asymmetry": 0.01, "Vzz_axis": "along b", "isotope": "93Nb", "quadrupole_coupling_size_MHz": 57.8, "highest_NQR_line_MHz": 9.63}, "Nb3": {"Vzz_1e21_V_per_m2": -6.91, "asymmetry": 0.01, "Vzz_axis": "along b", "isotope": "93Nb", "quadrupole_coupling_size_MHz": 53.5, "highest_NQR_line_MHz": 8.92}, "Nb4": {"Vzz_1e21_V_per_m2": -6.86, "asymmetry": 0.0, "Vzz_axis": "along b", "isotope": "93Nb", "quadrupole_coupling_size_MHz": 53.1, "highest_NQR_line_MHz": 8.85}, "Se1": {"Vzz_1e21_V_per_m2": 3.46, "asymmetry": 0.2}, "Se2": {"Vzz_1e21_V_per_m2": -4.1, "asymmetry": 0.02}, "Se3": {"Vzz_1e21_V_per_m2": -4.5, "asymmetry": 0.03}, "Se4": {"Vzz_1e21_V_per_m2": -5.25, "asymmetry": 0.0}, "Se5": {"Vzz_1e21_V_per_m2": 18.2, "asymmetry": 0.14}, "Se6": {"Vzz_1e21_V_per_m2": -4.37, "asymmetry": 0.02}, "Se7": {"Vzz_1e21_V_per_m2": -4.53, "asymmetry": 0.04}, "Se8": {"Vzz_1e21_V_per_m2": -5.23, "asymmetry": 0.0}}}, "structure": {"cell": {"a": 3.467, "b": 24.591, "c": 6}, "sites": [["Co", "1a", 0, 0, 0], ["Co", "1c", 0.5, 0, 0.4562], ["Nb", "1b", 0, 0.5, 0.3118], ["Nb", "1d", 0.5, 0.5, 0.8118], ["Nb", "2g", 0, 0.2413, 0.3114], ["Nb", "2h", 0.5, 0.2415, 0.8117], ["Se", "2g", 0, 0.0563, 0.3164], ["Se", "2g", 0, 0.1732, 0.6457], ["Se", "2g", 0, 0.3087, 0.6447], ["Se", "2g", 0, 0.4322, 0.9784], ["Se", "2h", 0.5, 0.0501, 0.8037], ["Se", "2h", 0.5, 0.1732, 0.1443], ["Se", "2h", 0.5, 0.3086, 0.1452], ["Se", "2h", 0.5, 0.4322, 0.4784]], "relaxed_in": "r²SCAN+rVV10", "starting_structure": "a calculated one, made by putting other elements into a structure from the Materials Project or the Crystallography Open Database and relaxing it with the learned potential PET-OMat"}, "ground_state": {"method": "r²SCAN+rVV10", "program": "dft", "energy_above_hull_meV_per_atom": 57, "magnetic_order": "ferrimagnetic", "kind_of_order_is_decided_in_this_method": false}, "notes_on_the_results": {"notes": ["By Löwdin's projections, Nb1's d orbitals hold 4.08 electrons, and dxy + dx²−y² − (dxz + dyz)/2 − dz² is −0.01, with z along the axis of Vzz; Nb2's d orbitals hold 4.08 electrons, and dxy + dx²−y² − (dxz + dyz)/2 − dz² is −0.01, with z along the axis of Vzz; Nb3's d orbitals hold 4.09 electrons, and dxy + dx²−y² − (dxz + dyz)/2 − dz² is −0.01, with z along the axis of Vzz. These counts move charge from anions to cations, so they compare only between sites with like neighbours, and to about 0.03 electron. A positive imbalance makes Vzz more positive, but uneven p orbitals, which aren't counted, often outweigh it.", "At Co1, Co2, Se1, Se2, Se3, Se4, Se5, Se6, Se7 and Se8, a coarser mesh of k-points may change the gradient by up to a quarter, or by 0.04 × 10²¹ V/m² where it is small.", "The remaining notes are on the crystal's structure and ground state.", "The crystal's relaxation began in space group P-6m2 with 12 atoms in the primitive cell, and didn't keep that symmetry.", "The magnetic order is undecided, since the lowest states are too close to rank with confidence."]}, "run_times": {"this_property": ["r²SCAN+rVV10 single point with electric field gradients, 2 runs (24 atoms, spin-polarised): 5.3 min (196 k-points) and 12 min (396 k-points) on 16 vCPUs (AMD EPYC).", "r²SCAN+rVV10 single point, with its SCF unconverged (24 atoms, 196 k-points, spin-polarised): 20 min on 16 vCPUs (AMD EPYC).", "r²SCAN+rVV10 single point (24 atoms, 196 k-points, spin-polarised): 19 min on 32 vCPUs (Intel Xeon).", "Together these used 20 vCPU-hours."]}}